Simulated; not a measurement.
{"formula": "Rb2AgGaF6", "space_group": "Fm-3m", "property": "lattice thermal conductivity", "of": {"temperature_K": 600}, "method": {"name": "the phonons' Boltzmann equation with three-phonon, four-phonon and isotope scattering, and wave-like tunnelling between branches, on forces from r²SCAN", "program": "The DFT code, phono3py 4.13 and FourPhonon 1.3, with our own scripts for the force constants", "known_error": "In our tests near 300 K, some in PBEsol, crystals that were too anharmonic for this method or had imaginary modes came out at 0.3 to 4 times the measured value."}, "notes": ["The crystal is taken as perfectly ordered, and any mixing of its elements on one kind of site, as in a solid solution, would usually lower the conductivity, and greatly if their masses differ widely.", "Wavevectors q are in the reciprocal axes of the conventional cell.", "The remaining notes are on the crystal's structure and ground state.", "r²SCAN puts Cu's and Ag's filled d levels too high, so such a compound's gap is typically 1 to 2 eV too narrow, and can close."], "caution": "Some of these results are doubtful; see the notes after them.", "values": {"conductivity_W_per_m_K": null}, "structure": {"cell": {"a": 8.604}, "sites": [["Rb", "8c", 0.25, 0.25, 0.25], ["Ag", "4a", 0, 0, 0], ["Ga", "4b", 0.5, 0.5, 0.5], ["F", "24e", 0.2794, 0, 0]], "relaxed_in": "r²SCAN", "starting_structure": "a calculated one from the Materials Project"}, "ground_state": {"method": "r²SCAN", "program": "dft", "energy_above_hull_meV_per_atom": 0, "magnetic_order": "none"}, "notes_on_the_results": {"notes": ["The conductivity isn't settled, since in displacements as large as thermal motion's at 600 K the cubic forces are 33.7% of the harmonic ones, and we trust force constants of the lattice at rest only up to 30%. The fitted force constants give no imaginary phonon.", "Its phonons' widths are on average 55.3% of their frequencies, counting none as over 100%, where we trust this perturbation theory only up to 8%. Without four-phonon scattering, whose calculated rates are unsure once they are so high, the mean width would be 10.8%. The solution itself came to 0.57 W/(m K), as a mean over directions. That and the figures below may be far off, and count as no values. In our tests, crystals that were too anharmonic mostly came out at 0.4 to 0.9 times their measured conductivities, but CuI at 4 times. The force constants were fitted to the forces in 52 randomly displaced supercells, with Born charges found by perturbation theory with r²SCAN.", "The heat capacity is 2.52 MJ/(m³ K). In displacements as large as classical thermal motion's, the cubic forces are 34% of the harmonic ones. The strongest bonds set that figure, which says little of a loosely held atom. Over all the modes, most of which carry little heat, the phonons' widths are on average 55.3% of their frequencies, and would be 10.8% without four-phonon scattering. Four-phonon collisions make 47% of the scattering of those that carry the heat.", "Half of the heat is carried by phonons below 39 cm⁻¹, and nine tenths below 394, in a spectrum that reaches 544 and whose widest gap runs from 171 to 245. Half is carried by free paths of over 1.4 nm, in modes that hold 1.1% of the heat capacity. Half is carried by phonons that are faster than 1.9 km/s, and half by those that live longer than 0.82 ps. These medians follow whichever modes still carry the heat, so more scattering can raise them.", "By frequency, in steps of 50 cm⁻¹ from zero, the shares of the heat are 58, 11, 8, 1, 0, 7, 0, 6 and 4%, with 5% above 450. By branch, counted from the lowest at each wavevector, the first 6 carry 20, 18, 21, 0, 0 and 4%, and the other 24 together 37%.", "These are the 8 modes with the largest shares of the heat on this mesh of 729 wavevectors, each with its number of equivalent wavevectors, its frequency, speed and lifetime, and their joint share: branch 3 at q = (1/9, 1/9, 1/9), ×8, 29 cm⁻¹, 3.9 km/s, 2.5 ps, 12.9%; branch 3 at q = (2/9, 0, 0), ×6, 36 cm⁻¹, 3.9 km/s, 2.1 ps, 7.8%; branch 2 at q = (1/9, 1/9, 1/9), ×8, 16 cm⁻¹, 2.0 km/s, 2.3 ps, 3.5%; branch 1 at q = (1/9, 1/9, 1/9), ×8, 16 cm⁻¹, 2.0 km/s, 2.3 ps, 3.5%; branch 2 at q = (1/3, 1/9, 1/9), ×24, 28 cm⁻¹, 2.0 km/s, 1.2 ps, 3.4%; branch 2 at q = (2/9, 2/9, 0), ×12, 27 cm⁻¹, 2.1 km/s, 1.7 ps, 2.9%; branch 1 at q = (1/3, 1/3, 1/9), ×24, 34 cm⁻¹, 1.8 km/s, 1.1 ps, 2.4%; branch 1 at q = (1/3, 1/9, 1/9), ×24, 26 cm⁻¹, 1.8 km/s, 0.96 ps, 2.3%. The modes nearest Γ also stand for the longer waves that the mesh misses, so their shares, and those of the lowest frequencies, depend on the mesh. The four-phonon rates are sampled at random, so the lifetime and share of a mode that is scattered mostly that way can be far off.", "It would be 74% higher without four-phonon scattering, the same with one isotope of each element, and the same by relaxation times, which treat every collision as resisting the flow. Tunnelling between modes gives 74% of it, or 0.43 W/(m K), which is left out of the shares of the heat above. Our own correction for the longest sound waves, which phono3py's mesh samples poorly, gives 4% of the conductivity. In grains of 100 nm, whose walls scatter every phonon, it is 0.57 W/(m K), or 100% as much. That includes 0.43 W/(m K) of tunnelling, which was calculated again with the walls' scattering added to the modes' widths. Of the heat in those grains, tunnelling aside, half is carried below 39 cm⁻¹ and nine tenths below 398, and the lowest three branches carry 57%. Tunnelling isn't calculated again for the mean values without four-phonon scattering and with one isotope of each element, but is held at 0.43 W/(m K).", "By the fitted force constants, the lowest optical mode at Γ is 43 cm⁻¹, with 100% of its kinetic energy on F; and the lowest mode of the waves that double the cell, at X, is 48 cm⁻¹, moving the atoms mostly across the wavevector, with 100% of its kinetic energy on F. A mode can be low because its atoms are heavy, so these shares needn't show which atom is held most loosely.", "At 600 K its phonons are strongly damped. Heat then also shifts their frequencies, which is left out, and can change the value by a third or more.", "A separate calculation of its harmonic spectrum, by frozen waves, found no imaginary mode at its own wavevectors."]}, "run_times": {"this_property": ["Drawing of randomly displaced supercells: 1 s on 4 vCPUs (AMD EPYC).", "r²SCAN single point, 46 runs: from 6 s (30 atoms, 4 k-points) to 29 s (40 atoms, 2×2×2 k-mesh) on 4 vCPUs, summing to 12 min.", "r²SCAN single point, 10 runs (50 atoms): from 8 s (12 k-points) to 25 s (2×2×2 k-mesh) on 16 vCPUs, summing to 1.9 min.", "r²SCAN DFPT permittivity and Born charges with their ground state (10 atoms, 4×4×4 k-mesh, further k-points of its own for the field's response): 23 s on 4 vCPUs (Intel Xeon).", "phono3py and FourPhonon, phonon Boltzmann transport with three-phonon scattering and randomly sampled four-phonon processes, after a fit of force constants to given forces (10 atoms, 729 three-phonon q-points): 53 s on 16 vCPUs (AMD EPYC).", "Together these used 94 vCPU-minutes."]}}